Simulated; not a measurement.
{"formula": "Bi2Ge3O9", "space_group": "P6_3/m", "property": "relaxed structure and ground state", "method": {"name": "r²SCAN+D4", "program": "dft", "in_general": "The crystal is relaxed with density functional theory in a plane-wave PAW code, using r²SCAN+D4, with spin. That is r²SCAN, a meta-GGA functional, with the D4 correction for dispersion forces. DFT starts from a learned potential's guess (PET-MAD or PET-OMat) where that lies near the starting structure, and from the starting structure too where the guess goes far. A few collinear magnetic orders are tried wherever a moment survives, and the relaxation keeps the starting symmetry unless such an order lowers it. All this is at 0 K, for perfectly ordered crystals, without zero-point energy, spin–orbit coupling or a Hubbard U. D4 adds an attraction between pairs of atoms, whose strength goes by their elements, their numbers of neighbours and their estimated charges, and a term for triples. For many elements the pairs' strength can change abruptly with the number of neighbours, which put steps of up to 40 meV per atom in the energies of their measured crystals as we scaled the cells. Such steps turned up with Be, Na, Mg, K, Ca, Cr, Mn, Fe, Co, Ni, Rb, Sr, Tc, Ru, Pd, In, Sn, Cs, Ba, Eu, Re, Os, Tl and Pb, though seldom with some of them. Smaller ones, of up to about 7 meV per atom, also turned up with some of the other elements, most often Mo and W.", "caveats": ["Spin–orbit coupling, which is left out, may narrow this gap. In our tests on 266 insulators with bismuth, pooled over methods from PBE and r²SCAN to hybrids and G₀W₀, it took 0.45 eV off the gap in the median, and up to 1.7."]}, "values": {"volume_Å3_per_atom": 14.78, "density_g_per_cm3": 6.26, "formation_energy_eV_per_atom": -1.692, "band_gap_eV": 3.71, "least_direct_gap_eV": 3.71, "magnetic_order": "none"}, "structure": {"cell": {"a": 6.971, "c": 9.833}, "sites": [["Bi", "4f", "1/3", "2/3", 0.0297], ["Ge", "6h", 0.2927, 0.076, 0.25], ["O", "6h", 0.0675, 0.7995, 0.25], ["O", "12i", 0.0789, 0.6505, 0.602]], "relaxed_in": "r²SCAN+D4", "starting_structure": "a measured one from the Crystallography Open Database", "before_relaxation": {"space_group": "P6_3/m", "cell": {"a": 7.006, "c": 9.786}, "sites": [["Bi", "4f", "1/3", "2/3", 0.0264], ["Ge", "6h", 0.2917, 0.0778, 0.25], ["O", "6h", 0.07, 0.803, 0.25], ["O", "12i", 0.082, 0.651, 0.605]]}}, "measured": ["Measured at an unlisted temperature: a = 7.006 Å and c = 9.786 Å (Zeitschrift für Kristallographie, 1979; COD 9008278). The relaxed volume is 0.5% smaller. In the measured cell, the relaxed fractional coordinates put every atom within 0.04 Å of its measured place."], "notes_on_the_results": {"notes": ["Relaxed Bi₂Ge₃O₉: space group P6_3/m, 28 atoms in the primitive cell, 14.78 Å³ per atom, 6.26 g/cm³", "Neighbours: Bi has 6 O (3 at 2.15 and 3 at 2.70 Å) [BiO₃ trigonal pyramid]. Ge has 4 O (2 at 1.73, 1 at 1.75 and 1 at 1.78 Å) [GeO₄ tetrahedron, angles 101 to 114°]. O1 has 2 Ge at 1.75 and 1.78 Å (128° apart). O2 has 1 Ge at 1.73 Å and 2 Bi at 2.15 and 2.70 Å. The shortest Ge–Ge distance is 3.18 Å and Bi–Ge 3.59 Å.", "The strongest bonds, judged by their lengths, form layers, but the longer bonds between those, of which the shortest is Bi–O at 2.70 Å, add up to enough for the network to count as three-dimensional. They wouldn't if all were about 0.1 Å longer, so calling it three-dimensional says little about how firmly the layers hold.", "Formation energy: −1.692 eV per atom, from rhombohedral Bi (space group R-3m), Ge (space group Fd-3m) and O₂ molecules.", "Magnetism: no moments survive from a start with parallel spins.", "Band gap (r²SCAN+D4): 3.71 eV, direct, at Γ. Spin–orbit coupling, which is left out, may narrow this gap. In our tests on 266 insulators with bismuth, pooled over methods from PBE and r²SCAN to hybrids and G₀W₀, it took 0.45 eV off the gap in the median, and up to 1.7."]}, "run_times": {"this_calculation": ["r²SCAN+D4 single point (28 atoms, 48 k-points, spin-polarised): 10 s on 16 vCPUs (Intel Xeon).", "r²SCAN+D4 relaxation, 2 runs (28 atoms): 10 s (108 k-points, 2 steps) and 11 s (48 k-points, 9 steps) on 16 vCPUs.", "r²SCAN+D4 single point with band energies (28 atoms, 48 k-points, bands at 38 k-points): 10 s on 16 vCPUs (AMD EPYC).", "r²SCAN+D4 single point with band energies (28 atoms, 48 k-points, bands at 3 k-points): 10 s on 4 vCPUs (AMD EPYC).", "Together these used 12 vCPU-minutes."]}}